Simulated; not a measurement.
{"formula": "CsKZrCl6", "space_group": "P-31c", "property": "orbital make-up of the electronic states", "method": {"name": "r²SCAN+rVV10, with Löwdin's projections of the states", "program": "our DFT code", "known_error": "In our tests on 61 crystals, our DFT code and VASP agreed within 0.05 eV on a centre and 1 point on a share nine times in ten, but another choice of orbitals often changes a share by 10 to 60% of itself, and typically moves a centre by 0.1 eV, or by 0.3 for an early metal's d and 0.7 for a metal's p."}, "notes": ["Our DFT code projects the states on free atoms' orbitals, made orthogonal by Löwdin's method, and our own script averages over energy, so counts and shares are approximate.", "A shell's centre is the mean energy of the middle 80% of its filled states, over all its element's atoms, and its marks are the means around their 10% and 90% points. Its count includes its share of the bonds, so a formally empty shell has one too.", "Energies are from the valence-band top, and states are counted down to −17 eV. A shell may have gaps between its marks, so its centre is a mean and needn't be a level. Weight in a distant band can pull a mark far out, and the centre too.", "The shares of the highest filled and the lowest empty state are means over any states that are degenerate with them. Those within 0.3 eV can differ, since a flatter band nearby can outweigh that state.", "The rest of the states lies in shells that aren't named, such as most elements' outer s, or in no orbital, as between the atoms. Most metals' empty p shells aren't projected on, so their neighbours' counts and shares take in part of that weight.", "The empty d shell of Cs isn't projected on, so the other atoms' shares take in part of that weight.", "These states are calculated without spin–orbit coupling, which would split Cs 5p.", "The remaining notes are on the crystal's structure and ground state.", "The gap of a halide in r²SCAN+rVV10 is typically 25 to 35% too narrow, by our tests."], "structure": {"cell": {"a": 7.636, "c": 12.665}, "sites": [["Cs", "2b", 0, 0, 0], ["K", "2c", "1/3", "2/3", 0.25], ["Zr", "2d", "2/3", "1/3", 0.25], ["Cl", "12i", 0.061, 0.411, 0.6366]], "relaxed_in": "r²SCAN+rVV10", "starting_structure": "a calculated one from the Alexandria database"}, "values": {"filled_shells": {"Cs 5p": {"electrons_per_atom": 6.0, "centre_eV": -5.71, "lower_mark_eV": -5.7, "upper_mark_eV": -5.4}, "K 3p": {"electrons_per_atom": 6.0, "centre_eV": -10.99, "lower_mark_eV": -11.0, "upper_mark_eV": -11.0}, "Zr 4d": {"electrons_per_atom": 2.4, "centre_eV": null, "lower_mark_eV": null, "upper_mark_eV": -1.7}, "Cl 3p": {"electrons_per_atom": 5.5, "centre_eV": -1.04, "lower_mark_eV": -2.2, "upper_mark_eV": -0.1}}, "shares_within_0.3_eV_of_the_valence_band_top_percent": {"Cl 3p": 99, "the rest": 1}, "shares_within_0.3_eV_of_the_conduction_band_bottom_percent": {"Zr 4d": 78, "Cl 3p": 17, "the rest": 6}, "shares_of_the_highest_filled_state_percent": {"Cl 3p": 99, "the rest": 1}, "shares_of_the_lowest_empty_state_percent": {"Zr 4d": 77, "Cl 3p": 16, "the rest": 8}}, "ground_state": {"method": "r²SCAN+rVV10", "program": "our DFT code", "energy_above_hull_meV_per_atom": 77, "magnetic_order": "none"}, "notes_on_the_results": {"notes": ["Part of Zr 4d lies far down, among the s bands, which pull its lower mark down to −11.5 eV, and can pull its centre too, which comes out at −2.75 eV, so neither is given as a value.", "The highest energy at which Cs 5p holds most of the states is −5.65 eV, and the next band begins 3.05 eV above that. The highest energy at which K 3p holds most of the states is −10.95 eV, and the next band begins 5.20 eV above that."]}, "run_times": {"this_property": ["Our DFT code, r²SCAN+rVV10 single point with density of states (18 atoms, 48 k-points, 405-point k-mesh for the density of states): 58 s on 16 vCPUs (Intel Xeon)."]}}